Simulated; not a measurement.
{"formula": "Ca2CoIn8", "space_group": "P4/mmm", "property": "magnetic ground state among collinear orders", "method": {"name": "r²SCAN", "program": "dft", "known_error": "On metals of V to Ni other than oxides and halides in our tests, it told rightly whether a magnet has a net moment or is an antiferromagnet in 82 of 96, made strong magnets' net moments 14% too large on average, and gave moments to 13 of 22 that have no magnetic order. Its competing phases and elements may have used any of our builds. Put on one zero, their energies agreed within 0.13 meV per atom in nine of ten, but about one magnetic run in fifty ended in another state."}, "notes": ["The moments are spins alone, and a site's is that within a sphere whose radius is about 0.4 of its atom's shortest bond.", "r²SCAN puts the magnetic metals Cr, Fe and Co too low in energy beside many of their compounds, so one that has been made can seem unstable, most of all where that element is among its competing phases.", "Plain r²SCAN's moments in the antiferromagnetic metals that we tested were about right where the measured ones are large, but 1 to 2 μB too high where those are about 2 μB or less. Plain r²SCAN also gives moments, small or large, to many metals that have no magnetic order."], "caution": "Some of these results are doubtful; see the notes after them.", "structure": {"cell": {"a": 4.6, "c": 12.246}, "sites": [["Ca", "2g", 0, 0, 0.3049], ["Co", "1a", 0, 0, 0], ["In", "2e", 0, 0.5, 0.5], ["In", "2h", 0.5, 0.5, 0.3055], ["In", "4i", 0, 0.5, 0.1176]], "relaxed_in": "r²SCAN", "starting_structure": "a calculated one, made by putting other elements into a structure from the Materials Project or the Crystallography Open Database and relaxing it with the learned potential PET-OMat"}, "values": {"magnetic_order": "antiferromagnetic", "kind_of_order_is_decided_in_this_method": true, "net_moment_μB_per_formula_unit": 0.0, "site_moments_μB": {"Co": [0.94, -0.94]}, "list_of_orders": [{"order": "the ground state's order (spins opposed in all of the Co–Co pairs at 4.60 Å and none at 12.25 Å)", "energy_meV_per_magnetic_atom": -4.9}, {"order": "spins opposed in half of the Co–Co pairs at 4.60 Å and none at 12.25 Å", "energy_meV_per_magnetic_atom": -2.9}, {"order": "spins opposed in half of the Co–Co pairs at 4.60 Å and all at 12.25 Å", "energy_meV_per_magnetic_atom": -2.8}, {"order": "parallel spins (0.5 μB on Co)", "energy_meV_per_magnetic_atom": 0}]}, "ground_state": {"method": "r²SCAN", "program": "dft", "energy_above_hull_meV_per_atom": 33}, "notes_on_the_results": {"notes": ["By their coarse meshes of k-points, the list's energies can be several meV off.", "Spins are opposed in all of the Co–Co pairs at 4.60 Å and in none at 6.51 Å. The spins form alternating (110) layers, 3.3 Å apart.", "This is the lowest state found from seven collinear starts. The list's distances and energies, per Co, are from rougher runs with fewer k-points, on the structure relaxed from parallel spins. With the full k-points, and relaxed only where that promised a gain, this state lies 15.9 meV per Co below parallel spins. Relaxing this order promised next to no gain, so its structure is the one to which the parallel start relaxed. The list leaves out further states, from +0.1 up."]}}